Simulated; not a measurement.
{"formula": "BiScO3", "space_group": "Pnma", "property": "electric field gradients and quadrupole couplings", "method": {"name": "r²SCAN", "program": "dft", "known_error": "In our tests on 74 crystals, 83 quadrupole couplings of various elements lay typically 10% from the measured ones, and within 25% four times in five, though small ones can be far off."}, "notes": ["The gradients are for atoms at rest. Vzz is the tensor's principal value of largest size. A coupling is the size of eQVzz/h, for the isotope's tabulated quadrupole moment Q (Stone, IAEA, INDC(NDS)-0833, 2021, and for Bi arXiv:2503.19488). A site's number counts its element's sites in the structure's order. The gradients are calculated with harder PAW data than usual, which can change the gradients at elements other than Bi by about a tenth.", "Spin–orbit coupling is left out, which can move the gradients at and beside Bi. In our tests it moved some heavy elements' by next to nothing, and Bi's in Bi₂Se₃ by over half.", "The remaining notes are on the crystal's structure and ground state.", "With spin–orbit coupling a gap in r²SCAN is usually too narrow, so it needn't be nearer the real one than the gap without."], "caution": "The crystal's structure or ground state is in some doubt; see the notes after the results.", "values": {"sites": {"Bi1": {"Vzz_1e21_V_per_m2": -37.8, "asymmetry": 0.29, "Vzz_axis": "at 57° to its shortest bond (to O)", "isotope": "209Bi", "quadrupole_coupling_size_MHz": 386, "highest_NQR_line_MHz": 63.8}, "Bi2": {"Vzz_1e21_V_per_m2": -52.7, "asymmetry": 0.37, "Vzz_axis": "at 53° to its shortest bond (to O)", "isotope": "209Bi", "quadrupole_coupling_size_MHz": 538, "highest_NQR_line_MHz": 88.7}, "Bi3": {"Vzz_1e21_V_per_m2": -45.5, "asymmetry": 0.33, "Vzz_axis": "at 52° to its shortest bond (to O)", "isotope": "209Bi", "quadrupole_coupling_size_MHz": 464, "highest_NQR_line_MHz": 76.6}, "Sc1": {"Vzz_1e21_V_per_m2": 3.46, "asymmetry": 0.26, "isotope": "45Sc", "quadrupole_coupling_size_MHz": 18.4, "highest_NQR_line_MHz": 3.92}, "Sc2": {"Vzz_1e21_V_per_m2": -2.3, "asymmetry": 0.37, "isotope": "45Sc", "quadrupole_coupling_size_MHz": 12.2, "highest_NQR_line_MHz": 2.59}, "O1": {"Vzz_1e21_V_per_m2": 4.84, "asymmetry": 0.08, "isotope": "17O", "quadrupole_coupling_size_MHz": 3.0, "highest_NQR_line_MHz": 0.898}, "O2": {"Vzz_1e21_V_per_m2": 4.29, "asymmetry": 0.17, "isotope": "17O", "quadrupole_coupling_size_MHz": 2.66, "highest_NQR_line_MHz": 0.792}, "O3": {"Vzz_1e21_V_per_m2": 4.98, "asymmetry": 0.39, "isotope": "17O", "quadrupole_coupling_size_MHz": 3.09, "highest_NQR_line_MHz": 0.9}, "O4": {"Vzz_1e21_V_per_m2": 4.92, "asymmetry": 0.22, "isotope": "17O", "quadrupole_coupling_size_MHz": 3.04, "highest_NQR_line_MHz": 0.905}, "O5": {"Vzz_1e21_V_per_m2": 4.65, "asymmetry": 0.11, "isotope": "17O", "quadrupole_coupling_size_MHz": 2.88, "highest_NQR_line_MHz": 0.861}, "O6": {"Vzz_1e21_V_per_m2": 5.22, "asymmetry": 0.35, "isotope": "17O", "quadrupole_coupling_size_MHz": 3.23, "highest_NQR_line_MHz": 0.948}, "O7": {"Vzz_1e21_V_per_m2": 4.66, "asymmetry": 0.25, "isotope": "17O", "quadrupole_coupling_size_MHz": 2.88, "highest_NQR_line_MHz": 0.855}}}, "structure": {"cell": {"a": 11.66, "b": 16.195, "c": 5.834}, "sites": [["Bi", "4c", 0.111, 0.25, 0.1883], ["Bi", "4c", 0.3792, 0.25, 0.8206], ["Bi", "8d", 0.1349, 0.0007, 0.321], ["Sc", "8d", 0.1212, 0.1251, 0.7542], ["Sc", "8d", 0.1285, 0.6247, 0.7509], ["O", "4c", 0.1626, 0.25, 0.8207], ["O", "4c", 0.3255, 0.25, 0.1829], ["O", "8d", 0.0092, 0.1482, 0.0369], ["O", "8d", 0.015, 0.6543, 0.4661], ["O", "8d", 0.0815, 0.5007, 0.6852], ["O", "8d", 0.233, 0.1043, 0.4671], ["O", "8d", 0.2551, 0.0927, 0.9731]], "relaxed_in": "r²SCAN", "starting_structure": "a measured one from the Crystallography Open Database"}, "ground_state": {"method": "r²SCAN", "program": "dft", "energy_above_hull_meV_per_atom": 25, "magnetic_order": "none"}, "notes_on_the_results": {"notes": ["By Löwdin's projections, Bi1's p orbital along the axis of Vzz holds 0.62 electrons, and the two across it 0.52 each on average; Bi2's p orbital along the axis of Vzz holds 0.68 electrons, and the two across it 0.52 each on average; Bi3's p orbital along the axis of Vzz holds 0.65 electrons, and the two across it 0.52 each on average. These counts move charge from anions to cations, so they compare only between sites with like neighbours, and to about 0.03 electron. In our tests an imbalance of under 0.2 electron followed the gradient poorly.", "The remaining notes are on the crystal's structure and ground state.", "The ground state's band edges weren't searched for again with spin–orbit coupling, so its gap with that may be too wide.", "Without spin–orbit coupling, a wide gap in r²SCAN of an oxide of Bi is typically within about 10% of the measured edge of absorption."]}, "run_times": {"this_property": ["r²SCAN single point with electric field gradients (80 atoms, 40 k-points, 800 eV cutoff): 2.7 min on 16 vCPUs (AMD EPYC).", "r²SCAN single point (80 atoms, 40 k-points): 1.9 min on 16 vCPUs (AMD EPYC).", "Together these used 73 vCPU-minutes."]}}